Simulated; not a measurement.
{"formula": "Ca2TiRh4As3", "space_group": "P-4m2", "property": "electric field gradients and quadrupole couplings", "method": {"name": "r²SCAN", "program": "dft", "known_error": "In our tests on 74 crystals, 83 quadrupole couplings of various elements lay typically 10% from the measured ones, and within 25% four times in five, though small ones can be far off."}, "notes": ["The gradients are for atoms at rest. Vzz is the tensor's principal value of largest size. A coupling is the size of eQVzz/h, for the isotope's tabulated quadrupole moment Q (Stone, IAEA, INDC(NDS)-0833, 2021). A site's number counts its element's sites in the structure's order."], "caution": "Some of these results are doubtful; see the notes after them.", "values": {"sites": {"Ca": {"Vzz_1e21_V_per_m2": -0.67, "asymmetry": 0.39, "isotope": "43Ca", "quadrupole_coupling_size_MHz": 0.664, "highest_NQR_line_MHz": 0.14}, "Ti": {"Vzz_1e21_V_per_m2": 0.71, "asymmetry": 0.0, "isotope": "49Ti", "quadrupole_coupling_size_MHz": 4.27, "highest_NQR_line_MHz": 0.915}, "Rh1": {"Vzz_1e21_V_per_m2": -2.09, "asymmetry": 0.0}, "Rh2": {"Vzz_1e21_V_per_m2": 1.65, "asymmetry": 0.0}, "Rh3": {"Vzz_1e21_V_per_m2": 16.7, "asymmetry": 0.28}, "As1": {"Vzz_1e21_V_per_m2": 4.25, "asymmetry": 0.0, "Vzz_axis": "along c", "isotope": "75As", "quadrupole_coupling_size_MHz": 31.9, "highest_NQR_line_MHz": 16.0}, "As2": {"Vzz_1e21_V_per_m2": -6.73, "asymmetry": 0.5, "Vzz_axis": "along c (towards a neighbouring Rh)", "isotope": "75As", "quadrupole_coupling_size_MHz": 50.6, "highest_NQR_line_MHz": 26.3}}}, "structure": {"cell": {"a": 4.051, "c": 10.766}, "sites": [["Ca", "2g", 0, 0.5, 0.2601], ["Ti", "1a", 0, 0, 0], ["Rh", "1c", 0.5, 0.5, 0.5], ["Rh", "1d", 0, 0, 0.5], ["Rh", "2g", 0, 0.5, 0.8611], ["As", "1b", 0.5, 0.5, 0], ["As", "2g", 0, 0.5, 0.6344]], "relaxed_in": "r²SCAN", "starting_structure": "a calculated one from the Alexandria database"}, "ground_state": {"method": "r²SCAN", "program": "dft", "energy_above_hull_meV_per_atom": 51, "magnetic_order": "none"}, "notes_on_the_results": {"notes": ["By Löwdin's projections, As1's p orbital along the axis of Vzz holds 1.24 electrons, and the two across it 1.29 each on average; As2's p orbital along the axis of Vzz holds 1.25 electrons, and the two across it 1.21 each on average. These counts move charge from anions to cations, so they compare only between sites with like neighbours, and to about 0.03 electron. In our tests an imbalance of under 0.2 electron followed the gradient poorly.", "At Ca, Ti, Rh1, Rh2 and Rh3, a coarser mesh of k-points may change the gradient by up to a quarter, or by 0.04 × 10²¹ V/m² where it is small."]}, "run_times": {"this_property": ["r²SCAN single point with electric field gradients (10 atoms, 2,250 k-points): 28 s on 16 vCPUs (AMD EPYC).", "r²SCAN single point with electric field gradients (10 atoms, 1,024 k-points): 40 s on 4 vCPUs (AMD EPYC).", "r²SCAN single point (10 atoms, 486 k-points): 35 s on 4 vCPUs (AMD EPYC).", "Together these used 12 vCPU-minutes."]}}